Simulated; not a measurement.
{"formula": "LiNbO2", "space_group": "P6_3/mmc", "property": "self-trapping of a carrier as a small polaron", "of": {"carrier": "hole"}, "method": {"name": "r²SCAN supercell at one k-point, searched from several distortions in PBEsol, with the carrier's self-interaction avoided by taking its energy from an orbital of the distorted, neutral cell and its forces from a run with a twentieth of it", "program": "VASP 6.6.1, with our DFT code for the permittivities", "known_error": "In 34 cases in oxides and halides, of which only three were free holes, it agreed with measurement on whether a carrier traps itself."}, "notes": ["A starting distortion around a single atom was calculated for Nb and O, and for no other element.", "The remaining notes are on the crystal's structure and ground state.", "The gap in r²SCAN is typically 20 to 30% too narrow, by our tests."], "structure": {"cell": {"a": 2.903, "c": 10.436}, "sites": [["Li", "2a", 0, 0, 0], ["Nb", "2c", "1/3", "2/3", 0.25], ["O", "4f", "1/3", "2/3", 0.6232]], "relaxed_in": "r²SCAN", "starting_structure": "a measured one from the Crystallography Open Database"}, "values": {"trapping_energy_eV": 0.0}, "ground_state": {"method": "r²SCAN", "program": "our DFT code", "energy_above_hull_meV_per_atom": 0, "magnetic_order": "none"}, "notes_on_the_results": {"notes": ["The supercell has 96 atoms, and its images lie 10.1 Å apart. In that cell, at one mean-value k-point, away from Γ, VASP relaxed five starting distortions with PBEsol, in which none bound the hole, and then the likeliest of them with r²SCAN. In r²SCAN, at that k-point, the undistorted cell's highest filled orbital is 71% on Nb and 29% on O, counting only what lies within spheres about the atoms.", "No self-trapped hole was found. From the likeliest starting structure it spread too far to count as localised in both functionals, even when the forces that it exerts on the atoms were artificially increased. So the trapping energy is given as 0. A large polaron, wider than the cell, isn't ruled out."]}, "run_times": {"this_property": ["Our DFT code, r²SCAN single point (8 atoms, 192 k-points): 3 s on 4 vCPUs (Intel Xeon).", "Our DFT code, r²SCAN DFPT Γ-point phonons, permittivity and Born charges with their ground state (8 atoms, 243 k-points, 400-point k-mesh for the field's response in a reduced basis): 27 s on 16 vCPUs (AMD EPYC).", "pydefect, finite-size charge corrections, 3 runs: 2 s each on 4 vCPUs (Intel Xeon), summing to 6 s."]}}